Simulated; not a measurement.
{"formula": "Al2W3O12", "space_group": "Pbcn", "property": "the elastic constants, and the bulk, shear and Young's moduli", "method": {"name": "small strains, starting from the crystal as relaxed in BLYP", "program": "our DFT code", "run_in": "BLYP", "as_run": ["Our DFT code strained the relaxed crystal, in BLYP."], "in_general": "The cell is strained slightly along each independent direction, its atoms are relaxed, and the elastic constants are read from the stresses, in the ground state's own method and magnetic order. The moduli are Hill's means for a dense polycrystal at 0 K. They say how a perfect crystal gives at first, and nothing of when it yields or breaks. Our DFT code, VASP or ABINIT gives the forces and stresses, and our own scripts fit the constants to them. Outside our DFT code they also relax the atoms, and they correct VASP's stress for its cutoff."}, "notes": ["Our DFT code strained the relaxed crystal, in BLYP."], "structure": {"cell": {"a": 12.972, "b": 9.247, "c": 9.32}, "sites": [["Al", "8d", 0.1177, 0.2502, 0.0314], ["W", "4c", 0, 0.5278, 0.25], ["W", "8d", 0.1442, 0.109, 0.3871], ["O", "8d", 0.0237, 0.1864, 0.4402], ["O", "8d", 0.0712, 0.3601, 0.8713], ["O", "8d", 0.0887, 0.415, 0.1532], ["O", "8d", 0.1398, 0.0829, 0.915], ["O", "8d", 0.1608, 0.1451, 0.1989], ["O", "8d", 0.2461, 0.1871, 0.4924]], "relaxed_in": "BLYP", "starting_structure": "a calculated one from the Materials Project"}, "values": {"bulk_modulus_in_GPa": 71, "shear_modulus_in_GPa": 40, "Young's_modulus_in_GPa": 100}, "notes_on_the_results": {"notes": ["Elastic constants in GPa (atoms relaxed under strains of about 1%, x along a and y in the plane of a and b): C₁₁ = 102, C₁₂ = 34.5, C₁₃ = 39.7, C₂₂ = 143, C₂₃ = 59.8, C₃₃ = 138, C₄₄ = 47.1, C₅₅ = 33.4, C₆₆ = 37.1.", "A polycrystal, by Hill's mean: bulk modulus 70.8 GPa, shear modulus 39.7 GPa, Young's modulus 100 GPa, Poisson's ratio 0.26."]}, "run_times": {"this_calculation": ["Our DFT code, BLYP relaxation in a fixed cell for the elastic constants, 7 runs (68 atoms, 24 k-points): from 23 s (3 steps) to 69 s (5 steps) on 16 vCPUs, summing to 5.2 min."]}}